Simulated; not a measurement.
{"formula": "Pd5SbAs", "space_group": "P4/mmm", "property": "band gap", "method": {"name": "HSE06, without phonons or spin–orbit coupling", "program": "dft", "known_error": "In our tests HSE06 closed several narrow gaps, of up to 0.3 eV, and an optical one of 0.75 eV. A zero can also be false where the real crystal has a lower symmetry."}, "caution": "The crystal's structure or ground state is in some doubt; see the notes after the results.", "structure": {"cell": {"a": 4.043, "c": 7.035}, "sites": [["Pd", "1a", 0, 0, 0], ["Pd", "4i", 0, 0.5, 0.2893], ["Sb", "1c", 0.5, 0.5, 0], ["As", "1b", 0, 0, 0.5]], "relaxed_in": "r²SCAN", "starting_structure": "a calculated one from the Alexandria database"}, "values": {"band_gap_eV": 0.0, "band_gap_with_spin_orbit_eV": null}, "ground_state": {"method": "r²SCAN", "program": "dft", "energy_above_hull_meV_per_atom": 13, "band_gap_eV": 0.0, "band_gap_with_spin_orbit_eV": 0.0, "magnetic_order": "none"}, "notes_on_the_results": {"notes": ["HSE06 with spin–orbit coupling wasn't run, since so plain a metal would have no gap with it either.", "The remaining notes are on the crystal's structure and ground state.", "Learned potentials relaxed some other structures of this formula and put them higher, and DFT didn't calculate them, so one may still be lower."]}, "run_times": {"this_property": ["HSE06 single point with band energies (7 atoms, 128 k-points, bands at 2 k-points): 15 s on 16 vCPUs (AMD EPYC)."]}}